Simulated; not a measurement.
{"formula": "Ti5CuGa4", "space_group": "P4/mmm", "property": "relaxed structure and formation energy", "method": {"name": "r²SCAN", "program": "dft", "known_error": "On alloys and other crystals with few anions or none in our tests, it missed measured formation enthalpies by 0.05 eV per atom and volumes by 1.5% on average. Its competing phases and elements may have used any of our builds. Put on one zero, their energies agreed within 0.13 meV per atom in nine of ten, but about one magnetic run in fifty ended in another state."}, "notes": ["A learned potential took the relaxation's first steps, and DFT finished it. No distortion of lower symmetry was looked for, except any that an order of spins or orbitals brings, so the crystal may be unstable against one.", "The hull is built from a list of measured and predicted phases of these elements, in the same method. Most of those were relaxed by a learned potential and then loosely by DFT, which in a few left the potential's cell as it was.", "In our tests the cohesive energies of 22 transition metals missed by 0.4 eV per atom on average, and a compound carries its elements' errors in proportion.", "The states at the Fermi level are averaged over about 0.1 eV.", "A label such as Ti1 counts that element's sites, in the structure's order.", "The formation energy is relative to ω-Ti (lower in r²SCAN than its usual form), fcc Cu and α-Ga.", "Our list of phases has no other structure of this formula, so none was compared.", "r²SCAN can give a metal moments that are too large, or that the real one lacks, and can choose the wrong order."], "caution": "Some of these results are doubtful; see the notes after them.", "structure": {"cell": {"a": 2.791, "c": 19.521}, "sites": [["Ti", "1a", 0, 0, 0], ["Ti", "2g", 0, 0, 0.2033], ["Ti", "2g", 0, 0, 0.406], ["Cu", "1d", 0.5, 0.5, 0.5], ["Ga", "2h", 0.5, 0.5, 0.1016], ["Ga", "2h", 0.5, 0.5, 0.3043]], "relaxed_in": "r²SCAN", "before_relaxation": {"source": "a calculated one from the Alexandria database", "space_group": "P4/mmm", "cell": {"a": 2.814, "c": 19.533}, "sites": [["Ti", "1a", 0, 0, 0], ["Ti", "2g", 0, 0, 0.2042], ["Ti", "2g", 0, 0, 0.4053], ["Cu", "1d", 0.5, 0.5, 0.5], ["Ga", "2h", 0.5, 0.5, 0.102], ["Ga", "2h", 0.5, 0.5, 0.3053]]}}, "values": {"formation_energy_eV_per_atom": -0.444, "energy_above_hull_meV_per_atom": 31, "cohesive_energy_eV_per_atom": 4.31, "band_gap_eV": 0.0, "states_at_fermi_level_per_eV_per_atom": 0.49, "unenhanced_sommerfeld_coefficient_mJ_per_K2_per_mol_of_atoms": 1.17, "density_g_per_cm3": 6.35, "volume_Å3_per_atom": 15.2, "magnetic_order": "antiferromagnetic", "kind_of_order_is_decided_in_this_method": true, "net_moment_μB_per_formula_unit": 0.0, "dimensions_of_bonding": 3, "is_polar": false, "nearest_neighbours_Å": {"Ti–Cu": 2.69, "Ga–Ga": 2.79, "Ti–Ga": 2.79, "Ti–Ti": 2.79}, "neighbours": {"Ti1": "4 Ti at 2.79 Å and 8 Ga at 2.80 Å [cuboctahedron]", "Ti2": "8 Ga (4 at 2.79 and 4 at 2.80 Å) and 4 Ti at 2.79 Å [cuboctahedron]", "Ti3": "4 Cu at 2.69 Å, 4 Ti at 2.79 Å and 4 Ga at 2.80 Å [cuboctahedron]", "Cu": "8 Ti at 2.69 Å and 4 Cu at 2.79 Å [cuboctahedron]", "Ga1": "4 Ga at 2.79 Å and 8 Ti at 2.80 Å [cuboctahedron]", "Ga2": "8 Ti (4 at 2.79 and 4 at 2.80 Å) and 4 Ga at 2.79 Å [cuboctahedron]"}, "shortest_distances_of_other_pairs_Å": {"Cu–Ga": 3.82}, "lowest_mixture_of_other_formulas": [{"formula": "Ti5Ga3", "space_group": "I4/mcm", "share_of_atoms": 0.4, "formation_energy_eV_per_atom": -0.507, "structure_is_from": "the Materials Project"}, {"formula": "TiGa", "space_group": "P4/mmm", "share_of_atoms": 0.3, "formation_energy_eV_per_atom": -0.527, "structure_is_from": "the Materials Project"}, {"formula": "TiCuGa", "space_group": "P6_3/mmc", "share_of_atoms": 0.3, "formation_energy_eV_per_atom": -0.379, "structure_is_by_analogy": true}], "energy_above_that_mixture_meV_per_atom": 31}, "notes_on_the_results": {"notes": ["The relaxed crystal is itself among the listed phases, one from Alexandria.", "In its magnetic order, a distortion strains the crystal by up to 0.3% and shifts atoms by up to 0.02 Å, which is averaged out in the structure that is given."]}, "run_times": {"relaxation_and_ground_state": ["The learned potential PET-MAD, first guess at the structure, which DFT may not use (10 atoms): 15 s on 4 vCPUs (AMD EPYC).", "r²SCAN single point, 8 runs (10 atoms): from 9 s (200 k-points, light settings) to 20 s (324 k-points, spin-polarised, light settings) on 4 vCPUs (AMD EPYC), summing to 2.2 min.", "r²SCAN single point, 12 runs (spin-polarised): from 12 s (20 atoms, 100 k-points, light settings) to 3.3 min (40 atoms, 256 k-points) on 16 vCPUs (AMD EPYC), summing to 8.6 min.", "r²SCAN relaxation, 2 runs (spin-polarised, 5 steps): 20 s (10 atoms, 242 k-points) and 2.1 min (40 atoms, 66 k-points) on 16 vCPUs (AMD EPYC).", "r²SCAN single point, 2 runs (20 atoms, 100 k-points, spin-polarised, light settings): 3.4 min each on 4 vCPUs (AMD EPYC).", "r²SCAN single point, 2 runs (20 atoms, 121 k-points, spin-polarised, light settings): 67 to 75 s each on 16 vCPUs (AMD EPYC).", "r²SCAN single point with band energies (40 atoms, 256 k-points, bands at 108 k-points, spin-polarised): 6.2 min on 16 vCPUs (AMD EPYC).", "Together these used 5.9 vCPU-hours."]}}